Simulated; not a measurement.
{"formula": "LaTmO3", "space_group": "Pnma", "property": "Raman spectrum", "method": {"name": "harmonic modes at Γ, from force constants, Born charges and Raman tensors by perturbation theory in r²SCAN, with Placzek's formula for a powder's areas at 532 nm and 300 K, off resonance", "program": "Our DFT code, with our own scripts for the modes, their symmetries and their areas", "known_error": "In our tests on 40 insulators, half of 110 measured Raman lines were met within 1.4%, and nine in ten within 7%; the line of largest area was the one that is measured strongest in 8 of 10 crystals (whose spectra we took from memory), and no efficiency was set against a measured one."}, "notes": ["Strongest means of largest area. Widths aren't calculated, and a narrow line may stand taller.", "Only a few kinds of bond are examined in naming a mode's motion, so it may also stretch others.", "Our tests of these vibrations against measurement had no crystal with a partly filled 4f shell in the core.", "The remaining notes are on the crystal's structure and ground state.", "Tm is calculated as trivalent, with its 4f electrons held in the core, so their moment and levels are left out. Its PAW file is pslibrary's, regenerated with an added f projector that was set by agreement with VASP.", "Tm's empty 4f level may really lie below the conduction band, and narrow the gap.", "The gap in r²SCAN is usually too narrow, unless a real 4f level lies inside it."], "caution": "Some of these results are doubtful; see the notes after them.", "structure": {"cell": {"a": 6.017, "b": 8.394, "c": 5.828}, "sites": [["La", "4c", 0.0487, 0.25, 0.4854], ["Tm", "4a", 0, 0, 0], ["O", "4c", 0.4485, 0.25, 0.6212], ["O", "8d", 0.196, 0.5645, 0.6944]], "relaxed_in": "r²SCAN", "starting_structure": "a calculated one from the Materials Project"}, "values": {"lines_allowed_by_symmetry": 24, "strongest_line_cm-1": 370, "strongest_line_percent_of_area": 14, "strongest_line_efficiency_1e-9_per_cm_per_sr": 60, "total_efficiency_1e-9_per_cm_per_sr": 420, "lines": [{"frequency_cm-1": 99, "symmetry": "B3g", "area_percent_of_strongest": 24, "kinetic_energy_and_motion": "La 84%, O 16%"}, {"frequency_cm-1": 103, "symmetry": "Ag", "area_percent_of_strongest": 22, "kinetic_energy_and_motion": "La 90%"}, {"frequency_cm-1": 112, "symmetry": "Ag", "area_percent_of_strongest": 24, "kinetic_energy_and_motion": "La 67%, O 33%"}, {"frequency_cm-1": 112, "symmetry": "B2g", "area_percent_of_strongest": 1, "kinetic_energy_and_motion": "La 98%"}, {"frequency_cm-1": 115, "symmetry": "B1g", "area_percent_of_strongest": 13, "kinetic_energy_and_motion": "La 56%, O 44%"}, {"frequency_cm-1": 146, "symmetry": "B2g", "area_percent_of_strongest": 17, "kinetic_energy_and_motion": "La 97%"}, {"frequency_cm-1": 172, "symmetry": "B1g", "area_percent_of_strongest": 82, "kinetic_energy_and_motion": "O 66%, La 34%"}, {"frequency_cm-1": 207, "symmetry": "Ag", "area_percent_of_strongest": 46, "kinetic_energy_and_motion": "O 59%, La 41%"}, {"frequency_cm-1": 243, "symmetry": "B2g", "area_percent_of_strongest": 54, "kinetic_energy_and_motion": "O 98%"}, {"frequency_cm-1": 260, "symmetry": "B3g", "area_percent_of_strongest": "<1", "kinetic_energy_and_motion": "O 84%, La 16%"}, {"frequency_cm-1": 263, "symmetry": "Ag", "area_percent_of_strongest": 72, "kinetic_energy_and_motion": "O 100%"}, {"frequency_cm-1": 319, "symmetry": "B2g", "area_percent_of_strongest": 25, "kinetic_energy_and_motion": "O 99%"}, {"frequency_cm-1": 353, "symmetry": "B1g", "area_percent_of_strongest": 27, "kinetic_energy_and_motion": "O 92%"}, {"frequency_cm-1": 370, "symmetry": "Ag", "area_percent_of_strongest": 100, "kinetic_energy_and_motion": "O 100%"}, {"frequency_cm-1": 386, "symmetry": "B2g", "area_percent_of_strongest": 27, "kinetic_energy_and_motion": "O 99%"}, {"frequency_cm-1": 390, "symmetry": "B3g", "area_percent_of_strongest": 61, "kinetic_energy_and_motion": "O 100%"}, {"frequency_cm-1": 405, "symmetry": "Ag", "area_percent_of_strongest": 43, "kinetic_energy_and_motion": "O 100%"}, {"frequency_cm-1": 474, "symmetry": "B3g", "area_percent_of_strongest": 31, "kinetic_energy_and_motion": "O 100%; stretches Tm–O"}, {"frequency_cm-1": 494, "symmetry": "B2g", "area_percent_of_strongest": 8, "kinetic_energy_and_motion": "O 100%"}, {"frequency_cm-1": 497, "symmetry": "B1g", "area_percent_of_strongest": 11, "kinetic_energy_and_motion": "O 100%; stretches Tm–O"}, {"frequency_cm-1": 501, "symmetry": "Ag", "area_percent_of_strongest": 15, "kinetic_energy_and_motion": "O 100%; stretches Tm–O"}, {"frequency_cm-1": 580, "symmetry": "B1g", "area_percent_of_strongest": 2, "kinetic_energy_and_motion": "O 97%; stretches Tm–O"}, {"frequency_cm-1": 630, "symmetry": "B2g", "area_percent_of_strongest": "<1", "kinetic_energy_and_motion": "O 100%; stretches Tm–O"}, {"frequency_cm-1": 635, "symmetry": "B3g", "area_percent_of_strongest": 2, "kinetic_energy_and_motion": "O 100%; stretches Tm–O"}], "optical_modes_by_where_symmetry_allows_them": {"Raman": "7Ag + 5B1g + 7B2g + 5B3g", "infrared": "9B1u + 7B2u + 9B3u", "neither Raman nor infrared": "8Au"}, "mean_electronic_permittivity": 4.26}, "ground_state": {"method": "r²SCAN", "program": "our DFT code", "energy_above_hull_meV_per_atom": 0, "magnetic_order_without_4f_moments": "none"}, "notes_on_the_results": {"notes": ["The line at 172 cm⁻¹ is 82% as strong as the strongest, so a small error could make them change places.", "In the vibration at 370 cm⁻¹, with the largest move of an atom taken as 0.1 Å, the first-order changes of length include 0.00 to +0.03 Å for Tm–O (2.20 to 2.24 Å long, and changing most at 2.24) and −0.10 to +0.04 Å for La–O (2.37 to 2.77 Å long, and changing most at 2.37).", "For the three strongest lines, the sites with at least 15% of the kinetic energy are: O1 (87%) in the Ag line at 370 cm⁻¹; O2 (66%) and La (34%) in the B1g line at 172 cm⁻¹; O1 (99%) in the Ag line at 263 cm⁻¹. An element's sites are numbered in the structure's order.", "A separate calculation of its harmonic spectrum, by frozen waves, found no imaginary mode at its own wavevectors.", "The remaining notes are on the crystal's structure and ground state.", "Learned potentials relaxed some other structures of this formula and put them higher, and DFT didn't calculate them, so one may still be lower."]}, "run_times": {"this_property": ["Our DFT code, r²SCAN DFPT Γ-point phonons, permittivity and Born charges with their ground state (20 atoms, 36 k-points, 144-point k-mesh for the field's response in a reduced basis): 3.9 min on 16 vCPUs (AMD EPYC).", "Our DFT code, r²SCAN DFPT Raman tensors and χ⁽²⁾ with their ground state (20 atoms, 18 k-points, 144-point k-mesh for the field's response in a reduced basis): 15 min on 16 vCPUs (Intel Xeon).", "Together these used 5.0 vCPU-hours."]}}